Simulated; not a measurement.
{"formula": "LuPtBi", "space_group": "F-43m", "property": "relaxed structure and ground state", "method": {"name": "r²SCAN+D3", "program": "dft", "in_general": "The crystal is relaxed with density functional theory in a plane-wave PAW code, using r²SCAN+D3, with spin. That is r²SCAN, a meta-GGA functional, with the D3(BJ) correction for dispersion forces. DFT starts from a learned potential's guess (PET-MAD or PET-OMat) where that lies near the starting structure, and from the starting structure too where the guess goes far. A few collinear magnetic orders are tried wherever a moment survives, and the relaxation keeps the starting symmetry unless such an order lowers it. All this is at 0 K, for perfectly ordered crystals, without zero-point energy, spin–orbit coupling or a Hubbard U. D3 adds an attraction between pairs of atoms, whose strength goes by their elements and their numbers of neighbours. It is used with Becke–Johnson damping and without its three-body term. D4 has one, but its pair terms differ too, since they depend on charges and have other fitted numbers. In the binding between layers, chains or molecules, that difference outweighed the triples in about half of 38 crystals that we compared. For some elements the pairs' strength can change abruptly with the number of neighbours, which put steps of up to 75 meV per atom in the energies of their measured crystals as we scaled the cells. Such steps turned up with Cr, Mn, Fe, Co, Ni, Ge, Mo, Tc, Ru, Pd, In, Sn, W, Re, Tl and Pb, though seldom with some of them."}, "structure": {"cell": {"a": 6.586}, "sites": [["Lu", "4a", 0, 0, 0], ["Pt", "4c", 0.25, 0.25, 0.25], ["Bi", "4b", 0.5, 0.5, 0.5]], "relaxed_in": "r²SCAN+D3", "starting_structure": "a calculated one from the Materials Project", "before_relaxation": {"space_group": "F-43m", "cell": {"a": 6.612}, "sites": [["Lu", "4a", 0, 0, 0], ["Pt", "4c", 0.25, 0.25, 0.25], ["Bi", "4b", 0.5, 0.5, 0.5]]}}, "values": {"volume_Å3_per_atom": 23.8, "density_g_per_cm3": 13.46, "formation_energy_eV_per_atom": -1.099, "band_gap_eV": 0.0, "magnetic_order": "none"}, "notes_on_the_results": {"notes": ["Relaxed LuPtBi: space group F-43m, 3 atoms in the primitive cell, 23.80 Å³ per atom, 13.46 g/cm³", "Neighbours: Lu has 4 Pt at 2.85 Å and 6 Bi at 3.29 Å. Pt has 4 Bi at 2.85 Å and 4 Lu at 2.85 Å. Bi has 4 Pt at 2.85 Å and 6 Lu at 3.29 Å.", "Formation energy: −1.099 eV per atom, from hcp Lu (space group P6_3/mmc, ferromagnetic in r²SCAN+D3, unlike the real metal; the moments lower it by about 25 meV per atom), fcc Pt (space group Fm-3m) and rhombohedral Bi (space group R-3m).", "Magnetism: no moments. No lower state came from starting with parallel spins.", "Band gap (r²SCAN+D3): none, as the valence and conduction bands overlap, by at least 0.05 eV. The density of states at the Fermi level, averaged over about 0.1 eV, is 0.03 per eV per atom."]}, "run_times": {"this_calculation": ["r²SCAN+D3 single point, 4 runs (3 atoms): from 4 s (432 k-points, light settings) to 7 s (432 k-points, spin-polarised, light settings) on 4 vCPUs (AMD EPYC), summing to 22 s.", "r²SCAN+D3 relaxation, 2 runs (3 atoms): 6 s (8×8×8 k-mesh, 4 steps) and 12 s (14×14×14 k-mesh, 3 steps) on 4 vCPUs (AMD EPYC).", "r²SCAN+D3 single point with band energies, 4 runs (3 atoms, 9×9×9 k-mesh): from 5 s (bands at 9 k-points) to 16 s (bands at 333 k-points) on 4 vCPUs (AMD EPYC), summing to 37 s.", "s-dftd3, D3 dispersion energies at several volumes (3 atoms): 1 s on 4 vCPUs (AMD EPYC).", "Together these used 5.2 vCPU-minutes."]}}